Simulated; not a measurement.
{"formula": "MoB", "space_group": "I4_1/amd", "property": "electric field gradients and quadrupole couplings", "method": {"name": "r²SCAN", "program": "dft", "known_error": "In our tests on 74 crystals, 83 quadrupole couplings of various elements lay typically 10% from the measured ones, and within 25% four times in five, though small ones can be far off."}, "notes": ["The gradients are for atoms at rest. Vzz is the tensor's principal value of largest size. A coupling is the size of eQVzz/h, for the isotope's tabulated quadrupole moment Q (Stone, IAEA, INDC(NDS)-0833, 2021)."], "caution": "Some of these results are doubtful; see the notes after them.", "values": {"sites": {"Mo": {"Vzz_1e21_V_per_m2": 0.9, "asymmetry": 0.81, "isotope": "95Mo", "quadrupole_coupling_size_MHz": 0.478, "highest_NQR_line_MHz": 0.13}, "B": {"Vzz_1e21_V_per_m2": -0.27, "asymmetry": 0.16, "Vzz_axis": "at right angles to c", "isotope": "11B", "quadrupole_coupling_size_MHz": 0.267, "highest_NQR_line_MHz": 0.134}}}, "structure": {"origin_choice": 2, "cell": {"a": 3.115, "c": 16.962}, "sites": [["Mo", "8e", 0, 0.25, 0.0718], ["B", "8e", 0, 0.25, 0.2196]], "relaxed_in": "r²SCAN", "starting_structure": "a measured one from the Crystallography Open Database"}, "ground_state": {"method": "r²SCAN", "program": "dft", "energy_above_hull_meV_per_atom": 0, "magnetic_order": "none"}, "notes_on_the_results": {"notes": ["By Löwdin's projections, B's p orbital along the axis of Vzz holds 0.90 electrons, and the two across it 0.85 each on average. These counts move charge from anions to cations, so they compare only between sites with like neighbours, and to about 0.03 electron. So small an imbalance says little about the gradient.", "At Mo, a coarser mesh of k-points may change the gradient by up to a quarter, or by 0.04 × 10²¹ V/m² where it is small.", "Where the asymmetry is near 1, Vzz's sign and axis say little."]}, "run_times": {"this_property": ["r²SCAN single point with electric field gradients (8 atoms, 5,400 k-points): 8 s on 16 vCPUs (Intel Xeon).", "r²SCAN single point with electric field gradients (8 atoms, 2,304 k-points): 14 s on 4 vCPUs (Intel Xeon).", "r²SCAN single point (8 atoms, 1,024 k-points): 11 s on 4 vCPUs (AMD EPYC).", "Together these used 3.8 vCPU-minutes."]}}